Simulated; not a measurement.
{"formula": "MgRh2SnO6", "space_group": "R3", "property": "refractive index and optical absorption", "method": {"name": "r²SCAN by independent particles, moved to HSE06's gap, without excitons, local fields, phonons or spin–orbit coupling", "program": "dft", "known_error": "In our tests on 54 crystals with direct gaps over 1.2 eV, it missed the refractive index measured below the gap by 3% on average, while Abbe numbers were about a quarter too high, and absorption near the edge was often only half the measured."}, "notes": ["If this gap lies between the filled and the empty d levels of Rh, excitations within that shell can absorb light far below it.", "The onsets share the error of HSE06's gap. In our tests on 13 compounds of Ru, Rh or Os without moments, to which it gave under 2.3 eV, HSE06's gap was always wider than the measured one, by 0.35 eV on average.", "Coordinates of k are in the reciprocal axes of the conventional cell.", "The remaining notes are on the crystal's structure and ground state.", "In our tests on compounds of Rh, Ir, Pd, Pt or Au with oxygen or a halogen, the gap in r²SCAN was typically 30 to 50% narrower than HSE06's, which may itself be too wide."], "structure": {"cell": {"a": 5.208, "c": 13.91}, "sites": [["Mg", "3a", 0, 0, 0], ["Rh", "3a", 0, 0, 0.2031], ["Rh", "3a", 0, 0, 0.7028], ["Sn", "3a", 0, 0, 0.5009], ["O", "9b", 0.0363, 0.6701, 0.2721], ["O", "9b", 0.0356, 0.3656, 0.7731]], "relaxed_in": "r²SCAN", "starting_structure": "a calculated one from the Alexandria database"}, "values": {"refractive_index_at_long_wavelengths": 2.49, "electronic_permittivity": 6.22, "refractive_index_at_589_nm": 2.67, "refractive_index_at_589_nm_by_polarisation": {"across c": 2.65, "along c": 2.72}, "birefringence_at_long_wavelengths": 0.051, "birefringence_at_589_nm": 0.074, "abbe_number": 9.7, "onset_of_direct_absorption_at_1_per_μm_eV": 3.13, "onset_above_band_gap_eV": 0.08, "onset_of_direct_absorption_at_10_per_μm_eV": 3.29, "direct_absorption_at_589_nm_per_μm": 0, "efficiency_of_an_ideal_solar_cell_0.5_μm_thick_by_direct_absorption_percent": 3.3}, "ground_state": {"method": "r²SCAN", "program": "dft", "energy_above_hull_meV_per_atom": 19, "magnetic_order": "none"}, "notes_on_the_results": {"notes": ["Every transition is moved up by 1.46 eV, which makes the least direct gap 3.07 eV, as in HSE06. That is also its band gap, to within 0.02 eV.", "The transition across r²SCAN's least direct gap, at the zone-boundary point k = (0, 0.5, 1), is weak: its Kane energy 2|p|²/m is 0.02 eV, as a mean over polarisations (0.03 across c and 0.00 along c). No transition at that point up to 3.0 eV higher has a mean Kane energy of 1 eV.", "The polarisations' onsets lie close together: their spread, from where one reaches 1 per μm to where all do, is 0.07 eV.", "Up to 10 eV, the mean ε₂, smoothed, has peaks of 9.3 at 3.8 eV and 8.0 at 6.4 eV.", "Sunlight (AM1.5G) offers 1.6 mA/cm² above the band gap of 3.05 eV, of which a film 500 nm thick on a mirror, with no reflection at its front, absorbs 1.3. With only the radiative loss of a perfect absorber with that gap, a film's efficiency would be 3.3%."]}, "run_times": {"this_property": ["HSE06 single point with band energies (10 atoms, 98 k-points, bands at 5 k-points): 24 s on 16 vCPUs (AMD EPYC).", "r²SCAN single point with independent-particle optics, 2 runs (10 atoms, 162 k-points): 16 s (1 k-point for the optics, 24 empty bands) and 11 min (37 empty bands) on 4 vCPUs (AMD EPYC).", "Together these used 52 vCPU-minutes."]}}